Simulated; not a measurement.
{"formula": "Mg4PtAg2", "space_group": "R-3m", "property": "plasma frequency and Fermi velocity", "method": {"name": "r²SCAN", "program": "The DFT code and BoltzTraP2 26.3.1", "known_error": "In our tests on 28 metals, its plasma frequencies missed the measured ones by 13% in the median and were mostly too high, most of all in the magnets Fe and FeSn, at 1.7 and 2.6 times the measured."}, "notes": ["BoltzTraP2 interpolated the bands from 1248 irreducible k-points. The sums over the Fermi surface are at 300 K, without spin–orbit coupling. The plasma frequency is Drude's, unscreened. All electrons are taken to have one mean free path λ, which isn't calculated. Correlations that make electrons heavier are left out."], "structure": {"cell": {"a": 4.549, "c": 22.23}, "sites": [["Mg", "6c", 0, 0, 0.1257], ["Mg", "6c", 0, 0, 0.3747], ["Pt", "3a", 0, 0, 0], ["Ag", "6c", 0, 0, 0.2524]], "relaxed_in": "r²SCAN", "starting_structure": "a calculated one from the Alexandria database"}, "values": {"plasma_frequency_eV": 5.73, "rms_fermi_velocity_1e5_m_per_s": 8.38, "resistivity_times_mean_free_path_1e-16_ohm_m2": 13.5, "lowest_plasma_frequency_eV": 4.88, "highest_plasma_frequency_eV": 6.11, "resistivity_times_mean_free_path_along_best_axis_1e-16_ohm_m2": 12.3, "resistivity_times_mean_free_path_along_worst_axis_1e-16_ohm_m2": 16.9}, "ground_state": {"method": "r²SCAN", "program": "dft", "energy_above_hull_meV_per_atom": 71, "magnetic_order": "none"}, "notes_on_the_results": {"notes": ["The plasma frequency is 6.11 eV in the ab plane and 4.88 along c, with a root mean square of 5.73. On their own k-mesh, these sums have 0.34 states per eV and atom at the Fermi level.", "The resistivity times λ is 12.3 × 10⁻¹⁶ Ω m² in the ab plane and 16.9 along c, with a harmonic mean of 13.5."]}, "run_times": {"this_property": ["r²SCAN single point with band energies, 2 runs (7 atoms, 392 k-points): 17 s (bands at 58 k-points) and 27 s (bands at 169 k-points) on 4 vCPUs (Intel Xeon).", "r²SCAN single point with band energies, 5 runs (7 atoms, 392 k-points): from 10 s (bands at 396 k-points) to 17 s (bands at 1,248 k-points) on 16 vCPUs, summing to 64 s.", "BoltzTraP2, band interpolation and Boltzmann transport, 4 runs (7 atoms): from 13 s (4 bands, 58 irreducible k-points) to 21 s (5 bands, 1,248 irreducible k-points) on 4 vCPUs (Intel Xeon), summing to 63 s.", "Together these used 24 vCPU-minutes."]}}